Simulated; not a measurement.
{"reaction": "[Fe(NH₃)₅(H₂O)]²⁺ + NH₃ ⇌ [Fe(NH₃)₆]²⁺ + H₂O", "what": "Binding of NH₃, to give Fe(II) with 6 × ammonia, at a net charge of +2", "ligand": {"name": "ammonia", "as_a_neutral_molecule": "NH₃", "SMILES_without_its_movable_protons,_and_with_its_donors_numbered": "[NH3:1]"}, "about": "An equilibrium in water at 25 °C and infinite dilution, of the sort that decides what wet etches, cleans and polishes dissolve and keep in solution. A complex here has one central atom, and is given in its lowest form found, with whatever number of bound waters that has. Ions and ligands are crossed to fill series, so many of these species would really precipitate, polymerise or react further, or form too slowly to be seen, and none of that is considered.", "series": ["Binding of NH₃, to give M(II) with 6 × ammonia, at a net charge of +2", "Binding of L, with a charge of 0, to give Fe(II) with 6 × L, at a net charge of +2", "Binding of NH₃, to give Fe(II) with n × ammonia, at a net charge of +2"], "method": {"solvent": "There are two models of the water, both inside a continuum. The fuller one gives each solute 12 explicit outer waters, beyond any that are bound to its centre. The other has no outer waters. The continuum has no hydrogen bonds, and hydrates small or highly charged ions too weakly, so without outer waters a reaction that neutralises charge is often too favourable by many powers of ten.", "structures": "The learned potential OrbMol-v2, with a cheap continuum and corrections from DFT, searched the number of bound waters, the donors, the protons' places, the shape and the conformation. The lowest forms were then relaxed in B3LYP-D4 by PySCF, in C-PCM water with SMD's radii, with def2-SVP on H to F, def2-TZVP on heavier atoms (less the main groups' f functions), and diffuse functions on N, chalcogens and halogens. They were ranked by their free energy in ωB97M-V, the main method, less 8 kJ/mol for each bound water, which is our estimate of its gain from outer waters. The lowest was given outer waters, as were any close second and any likely form with one or two more bound waters, which may last only among outer ones. The lowest of those was then taken, by that method and the potential's vibrations, or by DFT's own where those were in doubt. It's used in every method. The model with no outer waters uses the form from which that cluster was begun, which needn't be its own lowest. Except under its clusters, a species is described below as it is with no outer waters.", "outer_waters": "The learned potential searched about 250 arrangements of the outer waters on that form, and B3LYP-D4 relaxed the whole of the likeliest cluster in which the solute keeps its protons and ligands. Its vibrations are from one-sided differences of DFT's forces, less the potential's estimate of their anharmonic error. A solute X has the chemical potential of X(H₂O)₁₂, less that of (H₂O)₁₂ at a twelfth of the liquid's concentration. One minimum so stands for the liquid's many arrangements. Bound waters may come off as it relaxes, which leaves more than 12 outer ones, and those further ones are subtracted at water's own chemical potential. The solute's conformation isn't searched again among the waters, so it may keep an inner hydrogen bond that they would really open. A free ligand, or an ion with only water's ligands, usually has the mean of two or three independent searches. Any CCSD(T) value with outer waters is ωB97M-V's, plus what CCSD(T) changes in the reaction without them, in which each proton is for this counted as H₃O⁺ less H₂O. There is none if a species has another form among the waters.", "free_energies": "All methods share the terms for nuclear motion: a rigid rotor with B3LYP-D4's unscaled harmonic vibrations, from differences of its forces, with Grimme's free-rotor entropy for modes under about 100 cm⁻¹. Small imaginary wavenumbers, which waters' nearly free turns often give, count as real. The terms include the spin's multiplicity and the symmetry number, which for a complex and its clusters is that of its donors on the nearest ideal polyhedron, halved if it's chiral and its ligand isn't. A linear complex has the whole molecule's, if that is larger. Other forms, conformers and orbital degeneracy aren't counted. Solutes are at 1 mol/L, and water is the pure liquid.", "energies": "Final energies are single points by PySCF, in the def2-TZVPD basis with density fitting, in SMD's continuum of water at 25 °C, with SMD18's radii for Br and I and at least 2 Å for each metal. Elements past Kr have def2's scalar-relativistic core potentials, and there is no other relativity, no spin–orbit coupling and no counterpoise correction. The second continuum is C-PCM, with 1.2 times the van der Waals radii (1.32 Å for H, and at least 2.4 Å for metals) and no surface tensions. The values in a vacuum are on the same structures. There most ions with two or more negative charges don't bind their last electrons, which only the basis holds in. Open shells are unrestricted. Several fillings of the centre's open shell were tried where its levels lie close.", "water": "With outer waters, a water molecule's chemical potential is the step from (H₂O)₁₂ to (H₂O)₁₃, by the means of about 16 searches of each. Without them, it's that of one molecule in the continuum, at 55.34 mol/L.", "properties": "Charges, spins and Wiberg's bond orders are of ωB97M-V's orbitals in SMD, in intrinsic atomic orbitals that are built on the free atoms' Hartree–Fock orbitals. The frontier levels are that calculation's too, where the lowest empty one is often a diffuse state, and the dipole is about the centre of mass.", "tests": "Of 464 species that were searched again with twice the starts, 13 came out over 14 kJ/mol lower with outer waters, which is 2.5 powers of ten in a constant, and 13 as much higher. The largest fall was 25 kJ/mol. Of 925 searches of outer waters on ions that had several, 1 ended over 25 kJ/mol above their middle one, or the lower of two. Such a stray is left out, but wouldn't be noticed in a complex with a ligand, which nearly always has only one. In 189 reactions with no outer waters, ωB97M-V/def2-QZVPPD was 2.9 kJ/mol from the main method on average (4.2% of their free energies' mean size). In 189 reactions with no outer waters, ωB97M-V by Psi4 was 0.9 kJ/mol from the main method on average (1.3% of their free energies' mean size).", "runs": "The runs below include those on rival forms, whose warnings needn't apply to the forms that are used."}, "results": [{"model": "with 12 outer waters", "equation": "[Fe(NH₃)₅(H₂O)]²⁺ + NH₃ ⇌ [Fe(NH₃)₆]²⁺ + H₂O", "known_error": "Against 553 binding constants that were measured, or follow from measured constants, ωB97M-V's values with 12 outer waters were 2.5 powers of ten off on average (50% of their mean size), with a mean error of +1.8. The other methods' average misses were: PBE0-D3(BJ) 3.3, r²SCAN-D4 2.9, CCSD(T) 2.5 (on 131). Between like-charged cases that differ only in the ion or the ligand, the 2741 changes were off by 67% of their measured mean size, and 92% of the 1754 of a power of ten or more had the right sign. Within one oxidation state, the 2708 changes were off by 67% of their measured mean size, and 92% of the 1736 of a power of ten or more had the right sign. The check of ωB97M-V, whose marks were 2 powers of ten, 50% and 85%, was missed. For the 270 with a ligand that we class, like this one, as binding by one donor, the mean error was +0.3, with a standard deviation of 1.9. For the 78 with this case's charges, the mean error was +2.4, with a standard deviation of 1.8. For the 8 with this ion, the mean error was +4.6, with a standard deviation of 3.8. For the 23 with this ligand, the mean error was +1.3, with a standard deviation of 1.1.", "scatter": "Independent searches of one solute's outer waters scatter by about 6 kJ/mol, which here is a standard deviation of about 1.5 in the value.", "log₁₀ K of binding": {"ωB97M-V": 2.7, "PBE0-D3(BJ)": 2.4, "r²SCAN-D4": 2.9}, "agreement": "The 3 methods agree in sign, and span 0.5, or 19% of ωB97M-V's value. They share the structures and the model of the water, whose errors aren't in that spread."}, {"model": "with no outer waters", "equation": "[Fe(NH₃)₅(H₂O)]²⁺ + NH₃ ⇌ [Fe(NH₃)₆]²⁺ + H₂O", "known_error": "Against 553 binding constants that were measured, or follow from measured constants, ωB97M-V's values with no outer waters were 9.3 powers of ten off on average (185% of their mean size), with a mean error of +9.3. The other methods' average misses were: PBE0-D3(BJ) 10.0, r²SCAN-D4 10.1, LC-ωPBE-D3(BJ) 10.4, CCSD(T) 9.1 (on 188). Between like-charged cases that differ only in the ion or the ligand, the 2741 changes were off by 121% of their measured mean size, and 93% of the 1754 of a power of ten or more had the right sign. Within one oxidation state, the 2708 changes were off by 120% of their measured mean size, and 93% of the 1736 of a power of ten or more had the right sign. The check of ωB97M-V, whose marks were 2 powers of ten, 50% and 85%, was missed. For the 270 with a ligand that we class, like this one, as binding by one donor, the mean error was +6.9, with a standard deviation of 5.1. For the 78 with this case's charges, the mean error was +4.3, with a standard deviation of 3.5. For the 8 with this ion, the mean error was +8.9, with a standard deviation of 8.7. For the 23 with this ligand, the mean error was +3.0, with a standard deviation of 1.5.", "log₁₀ K of binding": {"ωB97M-V": 1.4, "PBE0-D3(BJ)": 1.9, "r²SCAN-D4": 1.4, "LC-ωPBE-D3(BJ)": 2.0}, "agreement": "The 4 methods agree in sign, and span 0.6, or 43% of ωB97M-V's value. They share the structures and the model of the water, whose errors aren't in that spread.", "in_another_continuum": {"ωB97M-V in C-PCM": 0.8}}], "free_energy's_parts_kJ_per_mol": {"ωB97M-V energy in a vacuum": -26.1, "ωB97M-V SMD solvation": 1.8, "B3LYP-D4 nuclear motion, with spin and symmetry": 16.6, "total with no outer waters": -7.7, "ωB97M-V change to the model with outer waters": -7.9, "total with 12 outer waters": -15.6}, "species": [{"species": "[Fe(NH₃)₅(H₂O)]²⁺", "spin": "quintet", "spins_tried": ["quintet", "singlet"], "ωB97M-V_⟨S²⟩": 6.007, "coordination_number": 6, "shape": "octahedral", "opposite_each_other": ["H₂O and NH₃", "NH₃ and NH₃", "NH₃ and NH₃"], "bonds_to_the_centre": [{"donor": "NH₃", "B3LYP-D4_lengths_Å": [2.217, 2.219, 2.219, 2.22, 2.229], "ωB97M-V_bond_orders": [0.19, 0.19, 0.19, 0.19, 0.18]}, {"donor": "H₂O", "B3LYP-D4_lengths_Å": [2.297], "ωB97M-V_bond_orders": [0.11]}], "ωB97M-V_charges_e": {"Fe": 1.38, "NH₃, on average": 0.11, "H₂O": 0.07}, "ωB97M-V_spin_on_the_centre": 3.78, "most_positive_proton": {"on": "O", "ωB97M-V_charge_e": 0.425, "B3LYP-D4_bond_length_Å": 0.97}, "ωB97M-V_levels_eV": {"highest filled": -8.195, "lowest empty": 0.64}, "ωB97M-V_dipole_D": 1.79, "ωB97M-V_SMD_solvation_energy_kJ_per_mol": -788.1, "B3LYP-D4_zero_point_energy_kJ_per_mol": 556.2, "symmetry_number": 4, "searched": {"relaxations by the learned potential": 880, "constitutions ranked by DFT": 11, "forms that DFT began to relax": 13}, "other_forms": [{"form": "[Fe(NH₃)₅]²⁺", "spin": "quintet", "shape": "trigonal bipyramidal", "donors": {"NH₃": 5}, "free_energy_above_it_with_no_outer_waters_kJ_per_mol": {"ωB97M-V": 7.7, "PBE0-D3(BJ)": 2.6, "r²SCAN-D4": 6.1, "LC-ωPBE-D3(BJ)": 0.6}}, {"form": "[Fe(NH₃)₅(H₂O)]²⁺", "spin": "singlet", "shape": "octahedral", "donors": {"NH₃": 5, "H₂O": 1}, "free_energy_above_it_with_no_outer_waters_kJ_per_mol": {"ωB97M-V": 52.9, "PBE0-D3(BJ)": 95.1, "r²SCAN-D4": 52.8, "LC-ωPBE-D3(BJ)": 65.4}}], "its_clusters_with_outer_waters": [{"hydrogen_bonds_given_to_the_outer_waters": 7, "hydrogen_bonds_taken_from_them": 1, "ωB97M-V_charge_on_them_e": 0.23, "B3LYP-D4_bonds_to_the_centre_Å": {"NH₃": [2.217, 2.221, 2.221, 2.227, 2.241], "H₂O": [2.276]}, "ωB97M-V_chemical_potential_less_that_with_no_outer_waters_kJ_per_mol": 12.7}]}, {"species": "NH₃", "spin": "singlet", "most_positive_proton": {"on": "N", "ωB97M-V_charge_e": 0.304, "B3LYP-D4_bond_length_Å": 1.023}, "ωB97M-V_most_negative_donor's_charge_e": -0.91, "ωB97M-V_levels_eV": {"highest filled": -10.225, "lowest empty": 1.528}, "ωB97M-V_dipole_D": 2.06, "ωB97M-V_SMD_solvation_energy_kJ_per_mol": -13.8, "B3LYP-D4_zero_point_energy_kJ_per_mol": 88.7, "symmetry_number": 3, "searched": {"relaxations by the learned potential": 88, "constitutions ranked by DFT": 1, "forms that DFT began to relax": 1}, "its_clusters_with_outer_waters": [{"hydrogen_bonds_given_to_the_outer_waters": 0, "hydrogen_bonds_taken_from_them": 1, "ωB97M-V_charge_on_them_e": -0.11, "ωB97M-V_chemical_potential_less_that_with_no_outer_waters_kJ_per_mol": 13.4}, {"hydrogen_bonds_given_to_the_outer_waters": 0, "hydrogen_bonds_taken_from_them": 1, "ωB97M-V_charge_on_them_e": -0.12, "ωB97M-V_chemical_potential_less_that_with_no_outer_waters_kJ_per_mol": 7.4}, {"hydrogen_bonds_given_to_the_outer_waters": 1, "hydrogen_bonds_taken_from_them": 1, "ωB97M-V_charge_on_them_e": -0.1, "ωB97M-V_chemical_potential_less_that_with_no_outer_waters_kJ_per_mol": 12.0}]}, {"species": "[Fe(NH₃)₆]²⁺", "spin": "quintet", "spins_tried": ["quintet", "singlet"], "ωB97M-V_⟨S²⟩": 6.007, "coordination_number": 6, "shape": "octahedral", "bonds_to_the_centre": [{"donor": "NH₃", "B3LYP-D4_lengths_Å": [2.235, 2.237, 2.237, 2.237, 2.256, 2.259], "ωB97M-V_bond_orders": [0.18, 0.18, 0.18, 0.18, 0.17, 0.17]}], "ωB97M-V_charges_e": {"Fe": 1.38, "NH₃, on average": 0.1}, "ωB97M-V_spin_on_the_centre": 3.77, "most_positive_proton": {"on": "N", "ωB97M-V_charge_e": 0.325, "B3LYP-D4_bond_length_Å": 1.023}, "ωB97M-V_levels_eV": {"highest filled": -7.996, "lowest empty": 0.743}, "ωB97M-V_dipole_D": 0.09, "ωB97M-V_SMD_solvation_energy_kJ_per_mol": -769.3, "B3LYP-D4_zero_point_energy_kJ_per_mol": 591.0, "B3LYP-D4_symmetric_stretch_of_the_bonds_to_the_centre_cm⁻¹": 331, "symmetry_number": 24, "searched": {"relaxations by the learned potential": 1056, "constitutions ranked by DFT": 5, "forms that DFT began to relax": 5}, "other_forms": [{"form": "[Fe(NH₃)₆]²⁺", "spin": "singlet", "shape": "octahedral", "donors": {"NH₃": 6}, "free_energy_above_it_with_no_outer_waters_kJ_per_mol": {"ωB97M-V": 39.2, "PBE0-D3(BJ)": 84.1, "r²SCAN-D4": 35.7, "LC-ωPBE-D3(BJ)": 54.5}}], "B3LYP-D4_harmonic_wavenumbers_cm⁻¹": "29 54 56 67 79 84 101 104 112 137 138 144 147 148 155 227 235 297 304 315 331 430 435 440 471 474 496 498 514 517 528 531 544 1164 1166 1167 1172 1176 1179 1588 1589 1590 1591 1592 1593 1594 1596 1596 1597 1598 1598 3451 3452 3453 3453 3453 3454 3564 3565 3565 3566 3566 3566 3567 3567 3567 3567 3568 3568", "B3LYP-D4_atoms_Å": "Fe 0.000 0.000 0.000; N 1.483 0.421 -1.621; H 2.374 -0.049 -1.440; H 1.699 1.416 -1.722; H 1.173 0.099 -2.541; N 0.864 1.717 1.181; H 0.343 1.913 2.039; H 0.854 2.584 0.639; H 1.836 1.568 1.462; N -1.477 -0.436 1.623; H -2.365 0.044 1.457; H -1.161 -0.142 2.550; H -1.700 -1.432 1.698; N -1.398 1.399 -1.045; H -1.065 2.366 -1.066; H -1.577 1.134 -2.017; H -2.311 1.422 -0.582; N 1.382 -1.412 1.045; H 1.006 -2.361 1.109; H 1.602 -1.125 2.002; H 2.277 -1.491 0.557; N -0.878 -1.692 -1.211; H -0.782 -1.527 -2.216; H -1.877 -1.832 -1.041; H -0.428 -2.592 -1.028", "forms_compared_with_outer_waters": {"about": "Each is from its own search, and as DFT left it. Their free energies are by ωB97M-V and the learned potential's vibrations, and are unsure by about 10 kJ/mol. ", "forms": [{"form": "[Fe(NH₃)₆]²⁺", "spin": "quintet", "shape": "octahedral", "donors": {"NH₃": 6}, "free_energy_kJ_per_mol": 0}, {"form": "[Fe(NH₃)₆]²⁺", "spin": "singlet", "shape": "octahedral", "donors": {"NH₃": 6}, "free_energy_kJ_per_mol": 49}]}, "its_clusters_with_outer_waters": [{"hydrogen_bonds_given_to_the_outer_waters": 4, "hydrogen_bonds_taken_from_them": 0, "ωB97M-V_charge_on_them_e": 0.14, "B3LYP-D4_bonds_to_the_centre_Å": {"NH₃": [2.207, 2.221, 2.246, 2.249, 2.258, 2.267]}, "ωB97M-V_chemical_potential_less_that_with_no_outer_waters_kJ_per_mol": 6.7}], "the_first_cluster's_B3LYP-D4_atoms_Å": "Fe 0.000 0.000 0.000; N 1.188 0.253 -1.914; H 2.172 -0.004 -1.805; H 1.178 1.212 -2.269; H 0.819 -0.337 -2.663; N 1.169 1.638 0.939; H 0.647 2.515 0.985; H 2.057 1.849 0.477; H 1.391 1.366 1.904; N -1.233 -0.127 1.876; H -2.204 -0.335 1.627; H -1.246 0.753 2.396; H -0.924 -0.845 2.534; N -1.569 1.292 -0.955; H -1.269 2.263 -1.063; H -1.791 0.940 -1.893; H -2.449 1.312 -0.435; N 1.516 -1.452 0.830; H 1.054 -2.326 1.091; H 1.970 -1.101 1.675; H 2.258 -1.697 0.172; N -1.086 -1.740 -0.813; H -0.712 -2.016 -1.719; H -2.085 -1.588 -0.947; H -1.000 -2.551 -0.206; O -3.852 -3.931 -1.358; H -3.610 -3.795 -0.416; H -3.021 -4.232 -1.791; O -4.273 -1.256 -1.953; H -4.133 -2.230 -1.850; H -3.554 -0.949 -2.551; O -0.559 -3.864 1.842; H -1.510 -3.626 1.692; H -0.589 -4.738 2.260; O -1.473 -4.706 -2.578; H -0.800 -4.820 -1.853; H -1.520 -5.563 -3.029; O -3.184 -3.241 1.316; H -3.785 -3.621 1.974; H -3.490 -2.307 1.188; O -4.036 -0.706 0.709; H -4.911 -0.485 1.059; H -4.158 -0.812 -0.270; O -0.396 -2.547 -3.869; H -0.833 -3.373 -3.538; H -0.198 -2.713 -4.803; O 0.454 -4.836 -0.666; H 1.040 -4.175 -1.100; H 0.164 -4.438 0.182; O 0.313 -2.248 3.934; H -0.390 -2.297 4.598; H 0.004 -2.816 3.188; O 1.599 0.201 3.665; H 1.134 -0.661 3.777; H 2.245 0.232 4.385; O -2.162 -0.386 -3.581; H -2.453 -0.103 -4.460; H -1.549 -1.140 -3.743; O 1.906 -3.177 -2.337; H 1.179 -2.825 -2.898; H 2.433 -2.407 -2.082"}], "run_times": ["a search by a learned potential (OrbMol-v2, with a cheap continuum), with single points by B3LYP-D4 in C-PCM water in PySCF, 4 runs (24 to 28 atoms): 129 to 252 s each on 16 vCPUs (AMD EPYC, Intel Xeon).", "relaxation of the likeliest forms by B3LYP-D4 in C-PCM water, in PySCF, 4 runs (24 to 25 atoms): 176 to 898 s each on 8 vCPUs (AMD EPYC, Intel Xeon).", "a search by a learned potential (OrbMol-v2, with a cheap continuum), with single points and forces by B3LYP-D4 in C-PCM water in PySCF, 4 runs (24 to 28 atoms): 187 to 345 s each on 16 vCPUs (AMD EPYC, Intel Xeon).", "a search by a learned potential (OrbMol-v2, with a cheap continuum), with single points by B3LYP-D4 in C-PCM water in PySCF, 2 runs (3 to 4 atoms): 18 to 19 s each on 8 vCPUs (AMD EPYC, Intel Xeon).", "relaxation of the likeliest forms by B3LYP-D4 in C-PCM water, in PySCF, 2 runs (3 to 4 atoms): 17 to 23 s each on 4 vCPUs (AMD EPYC).", "vibrations by B3LYP-D4 in C-PCM water, in PySCF, 2 runs (3 to 4 atoms): 5 to 7 s each on 4 vCPUs (AMD EPYC).", "def2-TZVPD single points in PySCF, in four functionals in SMD water, and in ωB97M-V also in C-PCM and a vacuum, 10 runs (3 to 25 atoms): 11 to 883 s each on 4 vCPUs (AMD EPYC).", "vibrations by B3LYP-D4 in C-PCM water, in PySCF, 5 runs (21 to 25 atoms): 468 to 756 s each on 16 vCPUs (AMD EPYC, Intel Xeon).", "a search of outer waters by a learned potential (OrbMol-v2, with a cheap continuum), 6 runs (40 to 61 atoms): 514 to 1,422 s each on 32 vCPUs (AMD EPYC, Intel Xeon).", "relaxation with outer waters by B3LYP-D4 in C-PCM water, in PySCF, 6 runs (40 to 61 atoms): 252 to 4,862 s each on 16 vCPUs (AMD EPYC, Intel Xeon).", "def2-TZVPD single points in PySCF, in three functionals in SMD water, 3 runs (60 to 61 atoms): 1,345 to 2,039 s each on 16 vCPUs (AMD EPYC, Intel Xeon).", "vibrations with outer waters by B3LYP-D4 in C-PCM water, in PySCF, 11 runs (40 to 61 atoms): 763 to 2,175 s each on 32 vCPUs (AMD EPYC, Intel Xeon).", "def2-TZVPD single points in PySCF, in three functionals in SMD water, 3 runs (40 atoms): 663 to 699 s each on 8 vCPUs (AMD EPYC)."]}